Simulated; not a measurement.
{"formula": "CaLa3Ru", "space_group": "Pmmm", "property": "optical response and colour of a metal", "method": {"name": "r²SCAN", "program": "dft", "known_error": "In our tests on 21 metals, its reflectance near 633 nm missed the measured one by 4 percentage points in the median, but by 19 to 28 in copper, TiN and AuAl₂, and in an earlier test by 38 in VN."}, "notes": ["The spectrum is that of independent particles, without local fields or spin–orbit coupling. The free electrons' damping isn't calculated, but taken as 0.1 eV. The transitions between bands are smeared by 0.1 eV, and their lifetimes, which would smooth peaks and dips, are left out.", "A reflectance is a flat surface's at normal incidence, and the colour is that of its mirror reflection in daylight. They and ε are means over polarisations. The film is free-standing and has that mean ε, and the sunlight is AM1.5G. The sphere is far smaller than the wavelength, and a value for a range is a mean over photon energy. The dip is the lowest clear local minimum from 390 to 750 nm, and its place is only rough.", "r²SCAN misplaces the f levels of La, so the transitions from or to them are unreliable.", "The lowest plasmon is taken as the first energy at which ε₁ rises through zero with an ε₂ under 2, or under 5 if that zero is sharp. The strongest peak of energy loss can lie far higher. Over 8 eV ε₁ often grazes zero, so the plasmon can be many eV wide, and another zero could have counted. Its energy hasn't been tested against measurement."], "values": {"unscreened_plasma_energy_of_free_electrons_eV": 2.76, "least_unscreened_plasma_energy_over_polarisations_eV": 2.56, "polarisation_of_plasmon_and_onset": "along a", "lowest_plasmon_eV": 9.96, "interband_onset_eV": null, "reflectance_percent": {"450 nm": 50, "550 nm": 52, "633 nm": 53, "650 nm": 52}, "permittivity_at_633_nm": {"ε1": -1.9, "ε2": 16}, "dip_in_reflectance": {"wavelength_nm": 400, "reflectance_percent": 49}, "interband_ε2": {"0.5 eV": 64, "0.75 eV": 41, "1 eV": 31, "1.25 eV": 30, "1.5 eV": 22, "2 eV": 16, "3 eV": 11, "5 eV": 3.7}, "plasmonic_quality_−ε1/ε2_at_633_nm": 0.12, "colour_CIELAB": {"L*": 77, "a*": 0, "b*": 3, "C*": 3}, "sunlight_absorbed_by_an_opaque_piece_percent": 42, "daylight_through_a_10_nm_film_percent": 30, "width_of_hyperbolic_range_eV": 0.0, "absorption_of_a_small_sphere_in_water_um2_per_um3": {"400 to 700 nm": 20, "700 to 1350 nm": 6.1}, "mean_interband_ε2_from_800_to_2500_nm": 35}, "structure": {"cell": {"a": 4.111, "b": 5.658, "c": 7.952}, "sites": [["Ca", "1a", 0, 0, 0], ["La", "1c", 0, 0, 0.5], ["La", "2t", 0.5, 0.5, 0.2581], ["Ru", "1g", 0, 0.5, 0.5]], "relaxed_in": "r²SCAN", "starting_structure": "a calculated one from the Alexandria database"}, "ground_state": {"method": "r²SCAN", "program": "dft", "energy_above_hull_meV_per_atom": 53, "magnetic_order": "none"}, "notes_on_the_results": {"notes": ["The free electrons' plasma energy is 2.76 eV (3.1 along a, 2.6 along b and 2.6 along c). The plasmon is given for light polarised along a, where the crystal conducts best. With the transitions between bands, the lowest plasmon lies at 9.96 eV, where that polarisation's ε₁ rises through zero and ε₂, with the free electrons' part, is 0.44.", "Up to 8 eV, the mean ε₂ of the transitions between bands has a local peak of 3.7 at 6.0 eV. For light polarised along a, the ε₂ of the transitions between bands is already over 1 at 0.3 eV, the lowest energy that is looked at, so no onset is given. A clear window, in which it stays under 1 just above the plasmon, is looked for only where the plasmon lies under 5 eV.", "At 633 nm, by axis, ε is −2.4 + 15i along a, −3.5 + 17i along b and 0.24 + 17i along c. Depending on the polarisation, it reflects 52% along a, 55% along b and 51% along c, a contrast of 5 points by the unrounded values.", "The absorption of a small sphere of it in water has no strong, clear peak between 0.5 and 5 eV, but rises to 144 μm² per μm³ by 5 eV. The sphere's plasmon needs ε₁ near −3.5 and a small ε₂.", "From 0.87 eV to 1.32 eV, ε₁ is negative for one polarisation and positive for another, and that is the widest of several such stretches. But to count as hyperbolic it has to be larger in size than ε₂ in both, and no such range is 0.05 eV wide. Within that stretch it comes nearest at 0.96 eV, where ε is −5.6 + 32i along a, −5.5 + 34i along b and 2.9 + 30i along c."]}, "run_times": {"this_property": ["r²SCAN single point with independent-particle optics (5 atoms, 320 k-points, 160-point k-mesh for the optics, 127 bands, k·p interpolation between the k-points): 95 s on 4 vCPUs (Intel Xeon)."]}}